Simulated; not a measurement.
{"formula": "BaHf4N6", "space_group": "Cmcm", "property": "spin–orbit splittings at the band edges", "method": {"name": "r²SCAN with spin–orbit coupling", "program": "dft", "known_error": "In our tests on 11 semiconductors with no atom heavier than tellurium, r²SCAN's split-off energies were typically 5% under the measured ones (in Carrier and Wei, arXiv:cond-mat/0403409), while its gaps are usually too narrow, and its spin splittings have had only one test against measurement (Sakano et al., arXiv:1205.3005)."}, "notes": ["The bands, and so the gap, were made self-consistent with spin–orbit coupling, with no atom moved.", "The crystal has an inversion, which with time reversal keeps every level twofold, so no band's spins are split.", "Coordinates of k are in the reciprocal axes of the conventional cell."], "values": {"r²SCAN_gap_without_the_coupling_eV": 0.75, "r²SCAN_gap_with_the_coupling_eV": 0.74, "valence_top_at": "zone-boundary point k = (0, 1, 0)", "conduction_bottom_at": "zone-boundary point k = (0, 1, 0)", "valence_spin_splitting_meV": 0, "valence_spin_splitting_coefficient_α_eV_Å": 0, "conduction_spin_splitting_meV": 0, "conduction_spin_splitting_coefficient_α_eV_Å": 0}, "structure": {"cell": {"a": 3.228, "b": 10.766, "c": 17.15}, "sites": [["Ba", "4c", 0, 0.1504, 0.25], ["Hf", "8f", 0, 0.1019, 0.6364], ["Hf", "8f", 0, 0.369, 0.5451], ["N", "4a", 0, 0, 0], ["N", "4c", 0, 0.8457, 0.25], ["N", "8f", 0, 0.2634, 0.0783], ["N", "8f", 0, 0.4766, 0.6432]], "relaxed_in": "r²SCAN", "starting_structure": "a calculated one from the Alexandria database"}, "ground_state": {"method": "r²SCAN", "program": "dft", "energy_above_hull_meV_per_atom": 16, "magnetic_order": "none"}, "notes_on_the_results": {"notes": ["Without the coupling, the valence edge at the zone-boundary point k = (0, 1, 0) has three levels within 212 meV. With it, the second pair of levels there lies 51 meV lower than the first, and the third 227 meV lower. The closest fit to one threefold level has a split-off energy of 59 meV. That doesn't count as a value, since unrelated levels can fit an energy so far under their spread by chance.", "Without the coupling, the conduction edge isn't a threefold level that lies clear of the other bands, so it gets no split-off energy.", "The remaining notes are on the crystal's structure and ground state.", "At its size, the gap in r²SCAN is typically 20 to 40% too narrow, by our tests, and can be under half the real one."]}, "run_times": {"this_property": ["r²SCAN+SOC single point with band energies (22 atoms, 54 k-points, with a search for the band edges over many further k-points): 48 s on 16 vCPUs (AMD EPYC)."]}}